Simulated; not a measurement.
{"material": "amorphous SiO₂/largely crystalline HfO₂ with an oxide layer of 75% Ac and 25% Lu", "family": "dipole layers between amorphous silica and largely crystalline hafnia", "design": {"dopant": "Ac", "codopant": "Lu", "share": 25}, "added_cations_1e14_per_cm2": {"Ac": 5.44, "Lu": 1.81}, "method": "Learned potentials made this structure. NEP89 quenched the two films, and PET-MAD relaxed them, and then, with every mass set to 25 u, melted the middle of the stack at 5000 K, held it at 3200 K for 4.5 ps, cooled it to 1400 K in 9 ps and then to 100 K, and relaxed it. r²SCAN at 500 eV (PAW, Γ point, dipole correction) then relaxed it for up to 12 steps, towards 0.12 eV/Å. Atoms tagged 0 stayed where the potentials put them, and those tagged 2 moved as one body. The undoped stacks' and crystalline oxides' values were calculated beforehand in the DFT code, with the same PAW files. A threshold shift is the vacuum step of a blank, which is the same stack with a layer of HfO₂, less this stack's.", "check_against_measurements": "This method missed its check: for six elements, differences between mean shifts were 0.32 V off, where 0.25 was allowed and predicting no change gives 0.44. That supports a large change's direction, and not its size. The other quantities are unchecked. No measured shift was compared for Ac. No measured shift was compared for Lu.", "limits": "There is no silicon channel, gate metal or fixed charge, and the layer was put at the interface by hand. The potentials have no explicit long-range electrostatics. PET-MAD's energies favour large dipoles more than r²SCAN's do, so it probably exaggerates differences between layers. The slab's free faces can set its gap. The melt's height is fixed by an assumed volume for each oxide, which the added thickness mostly repeats.", "note": "This is one small glass. Its step scatters from glass to glass by 0.6 to 1.2 V, depending on the layer, so only the mean of many is a prediction. A state's shares are as the DFT code divides it among the atoms, and another division would give other shares.", "zero_of_the_shifts": "The blank only adds HfO₂ to HfO₂, which should shift nothing, yet its vacuum step lies 0.26 ± 0.05 V from that of the stack with no layer, for an unknown cause. So the zero of these shifts is unsure by about that much, and those from the blank were mostly more negative than the measured ones.", "threshold_shift_of_all_cells_V": {"mean": -0.499, "standard_error": 0.071, "cells": 128, "mean_from_the_stack_with_no_layer": -0.234}, "r2SCAN": {"vacuum_step_hafnia_less_silica_eV": -2.022, "slab_gap_eV": 3.398, "highest_filled_state_shares": {"Si": 0.01, "O": 0.92, "Hf": 0.04, "Ac": 0.0, "Lu": 0.03}, "lowest_empty_state_shares": {"Si": 0.0, "O": 0.44, "Hf": 0.55, "Ac": 0.01, "Lu": 0.0}, "threshold_shift_V": 0.417, "largest_force_left_eV_per_angstrom": 0.09, "dopants": {"Ac": {"effective_coordination_number": 4.88, "oxygen_bond_angstrom": 2.499, "share_of_its_oxygens_on_Si": 0.45, "share_of_its_oxygens_on_Hf": 0.45}, "Lu": {"effective_coordination_number": 5.73, "oxygen_bond_angstrom": 2.257, "share_of_its_oxygens_on_Si": 0.64, "share_of_its_oxygens_on_Hf": 0.55}}, "Si_O_Si_bridges": 41, "oxygens_on_one_Si": 15, "O_O_bonds": 0}, "structure_from_the_learned_potentials": {"cell_angstrom": [10.5, 10.5, 30.0], "elements": "Si Si O O Si O O Si O Si Si Si O O O O Si Si O O O O Si O O O O O Si O Si O O O O O Si O Si O Si O O O O O O O O O Si O Si Si Si Si O Si O O O O O Si Si O O O O O O Si O Hf O Hf O O O O O O O O O Hf O Hf Hf O O O O O O Hf Hf O Hf Hf O O O O O O Hf Hf O Hf Hf Hf O O Hf O Hf O O Hf O Hf O O Hf Hf O Hf O O O O O O Hf O O O O Hf O Hf O O O Ac O Lu Ac O O O Ac Ac O O Lu Ac O Ac O O O O", "tags": "01100001000110100010110101011010010101101011100000010111000111101101010122212111112121121221121211112112222111212221222222221211222111221122111111111111111111111111", "positions_angstrom": [[4.136, 7.156, 6.519], [7.013, 0.244, 10.876], [7.176, 1.651, 10.099], [8.192, 3.64, 8.837], [0.783, 10.255, 6.171], [3.46, 0.611, 9.203], [5.888, 6.121, 8.737], [3.338, 7.699, 11.915], [10.328, 5.417, 8.115], [1.398, 2.364, 6.664], [1.23, 7.497, 6.09], [7.083, 9.017, 16.186], [7.758, 9.448, 10.272], [1.045, 3.868, 6.24], [4.429, 2.426, 10.707], [9.166, 0.664, 9.036], [3.33, 0.616, 7.595], [4.938, 7.411, 9.134], [2.152, 8.732, 11.51], [4.761, 0.127, 7.056], [7.676, 0.461, 12.35], [6.337, 7.595, 16.568], [5.347, 4.935, 7.715], [3.014, 0.514, 11.86], [4.253, 4.158, 8.624], [0.22, 8.494, 14.602], [7.31, 9.97, 7.272], [1.298, 6.398, 10.034], [9.015, 8.538, 10.807], [4.71, 5.647, 6.399], [8.258, 2.882, 10.274], [0.608, 2.029, 8.045], [0.932, 1.259, 5.535], [1.064, 0.555, 10.281], [3.703, 7.352, 8.077], [2.477, 4.143, 10.668], [5.804, 9.42, 7.34], [4.946, 4.76, 11.356], [10.158, 4.699, 13.473], [8.168, 1.87, 6.89], [0.029, 1.44, 9.459], [9.794, 10.191, 6.767], [0.882, 0.278, 13.114], [5.399, 0.038, 11.074], [3.79, 9.544, 15.938], [0.265, 6.257, 5.646], [1.03, 7.616, 7.719], [5.348, 8.243, 6.272], [2.071, 10.156, 7.189], [5.714, 8.797, 8.844], [7.937, 3.423, 7.263], [9.852, 2.534, 10.462], [8.584, 0.428, 7.514], [1.349, 10.182, 11.672], [4.07, 3.943, 10.284], [1.642, 5.413, 11.248], [6.418, 3.913, 7.087], [10.377, 4.962, 6.553], [2.784, 7.264, 5.662], [4.406, 7.419, 10.652], [10.182, 9.395, 11.532], [7.845, 3.569, 11.693], [9.855, 3.117, 13.728], [0.256, 6.779, 8.884], [4.028, 0.878, 10.667], [8.366, 7.778, 12.087], [2.973, 2.084, 6.966], [9.518, 7.585, 9.577], [0.846, 8.879, 5.319], [0.272, 4.979, 11.99], [8.918, 4.305, 6.308], [1.316, 5.302, 16.024], [3.597, 0.344, 24.616], [10.216, 7.341, 23.153], [6.083, 2.092, 22.853], [8.819, 5.372, 20.576], [6.08, 5.591, 22.86], [4.63, 7.361, 21.046], [4.24, 8.135, 13.154], [7.464, 3.92, 20.184], [4.735, 5.528, 18.9], [2.092, 7.565, 20.491], [0.831, 9.09, 22.861], [9.913, 2.341, 18.838], [0.829, 5.592, 22.866], [0.162, 8.776, 16.477], [2.353, 2.743, 19.194], [2.304, 2.092, 24.245], [7.967, 2.111, 13.454], [8.845, 3.84, 24.622], [8.806, 2.097, 22.657], [7.686, 0.66, 19.972], [10.004, 0.359, 21.042], [3.559, 2.099, 22.661], [6.613, 10.141, 17.261], [10.216, 3.841, 23.15], [3.608, 1.897, 20.519], [2.897, 1.946, 15.068], [0.736, 3.792, 18.755], [8.978, 2.013, 20.491], [6.081, 9.09, 22.858], [6.028, 5.396, 14.421], [10.082, 3.906, 20.995], [3.557, 9.089, 22.664], [3.594, 3.841, 24.619], [8.803, 5.59, 22.665], [2.302, 5.59, 24.25], [3.375, 9.1, 20.59], [4.338, 9.215, 18.814], [8.91, 9.191, 20.402], [2.302, 9.09, 24.248], [0.706, 7.166, 19.054], [8.845, 0.344, 24.612], [8.844, 7.341, 24.623], [7.552, 9.09, 24.246], [6.644, 4.145, 17.306], [10.22, 0.342, 23.144], [6.404, 3.84, 24.671], [3.554, 5.59, 22.663], [7.553, 2.092, 24.242], [3.594, 7.34, 24.618], [4.969, 0.342, 23.147], [6.406, 0.343, 24.671], [1.154, 3.84, 24.677], [3.544, 5.77, 20.508], [7.551, 5.59, 24.248], [7.114, 8.649, 19.856], [5.806, 3.827, 18.998], [1.156, 0.342, 24.671], [1.154, 7.343, 24.681], [6.403, 7.342, 24.674], [5.017, 1.9, 18.974], [4.873, 0.231, 21.012], [2.431, 0.291, 20.118], [4.966, 3.841, 23.146], [8.806, 9.087, 22.663], [4.48, 3.862, 20.922], [9.763, 7.276, 20.904], [0.832, 2.093, 22.858], [4.966, 7.339, 23.147], [1.817, 8.419, 17.812], [6.094, 10.21, 19.192], [9.882, 8.707, 18.723], [1.918, 5.437, 19.271], [8.645, 8.545, 16.224], [2.784, 0.578, 17.406], [6.109, 2.337, 14.063], [0.669, 1.543, 14.696], [6.849, 5.888, 12.245], [0.862, 5.098, 14.482], [6.824, 9.388, 14.631], [9.003, 0.869, 14.575], [4.001, 7.416, 16.964], [4.206, 3.897, 14.204], [2.932, 5.438, 15.929], [0.514, 6.532, 16.766], [9.112, 9.4, 13.633], [4.631, 10.363, 13.952], [8.79, 5.468, 13.83], [7.778, 5.75, 16.078], [2.626, 6.241, 12.246], [0.716, 0.21, 16.408], [9.783, 5.518, 18.871], [0.873, 3.906, 16.782]]}, "structure_after_r2SCAN": {"cell_angstrom": [10.5, 10.5, 30.0], "elements": "Si Si O O Si O O Si O Si Si Si O O O O Si Si O O O O Si O O O O O Si O Si O O O O O Si O Si O Si O O O O O O O O O Si O Si Si Si Si O Si O O O O O Si Si O O O O O O Si O Hf O Hf O O O O O O O O O Hf O Hf Hf O O O O O O Hf Hf O Hf Hf O O O O O O Hf Hf O Hf Hf Hf O O Hf O Hf O O Hf O Hf O O Hf Hf O Hf O O O O O O Hf O O O O Hf O Hf O O O Ac O Lu Ac O O O Ac Ac O O Lu Ac O Ac O O O O", "tags": "01100001000110100010110101011010010101101011100000010111000111101101010122212111112121121221121211112112222111212221222222221211222111221122111111111111111111111111", "positions_angstrom": [[4.136, 7.156, 6.519], [7.051, 0.264, 10.838], [7.169, 1.668, 10.05], [8.192, 3.64, 8.837], [0.783, 10.255, 6.171], [3.46, 0.611, 9.203], [5.888, 6.121, 8.737], [3.372, 7.7, 11.916], [10.328, 5.417, 8.115], [1.398, 2.364, 6.664], [1.23, 7.497, 6.09], [7.336, 9.005, 16.029], [7.769, 9.452, 10.235], [1.045, 3.868, 6.24], [4.429, 2.433, 10.718], [9.166, 0.664, 9.036], [3.33, 0.616, 7.595], [4.938, 7.411, 9.134], [2.205, 8.737, 11.486], [4.761, 0.127, 7.056], [7.755, 0.498, 12.284], [6.63, 7.612, 16.539], [5.347, 4.935, 7.715], [3.031, 0.506, 11.84], [4.253, 4.158, 8.624], [0.482, 8.408, 14.437], [7.31, 9.97, 7.272], [1.333, 6.44, 10.007], [9.041, 8.549, 10.756], [4.71, 5.647, 6.399], [8.251, 2.897, 10.278], [0.608, 2.029, 8.045], [0.932, 1.259, 5.535], [1.101, 0.585, 10.247], [3.703, 7.352, 8.077], [2.492, 4.164, 10.639], [5.804, 9.42, 7.34], [4.962, 4.767, 11.349], [10.199, 4.715, 13.38], [8.168, 1.87, 6.89], [0.027, 1.448, 9.458], [9.794, 10.191, 6.767], [0.827, 0.272, 13.033], [5.431, 0.053, 11.044], [4.072, 9.525, 15.8], [0.265, 6.257, 5.646], [1.03, 7.616, 7.719], [5.348, 8.243, 6.272], [2.071, 10.156, 7.189], [5.714, 8.797, 8.844], [7.937, 3.423, 7.263], [9.844, 2.53, 10.464], [8.584, 0.428, 7.514], [1.391, 10.184, 11.618], [4.086, 3.952, 10.28], [1.67, 5.442, 11.21], [6.418, 3.913, 7.087], [10.377, 4.962, 6.553], [2.784, 7.264, 5.662], [4.425, 7.41, 10.645], [10.258, 9.382, 11.401], [7.845, 3.575, 11.693], [9.919, 3.144, 13.685], [0.256, 6.779, 8.884], [4.045, 0.884, 10.654], [8.437, 7.83, 12.072], [2.973, 2.084, 6.966], [9.491, 7.565, 9.53], [0.846, 8.879, 5.319], [0.281, 4.984, 11.893], [8.918, 4.305, 6.308], [1.461, 5.204, 15.872], [3.855, 0.205, 24.425], [10.475, 7.203, 22.962], [6.341, 1.954, 22.662], [9.074, 5.24, 20.388], [6.339, 5.453, 22.669], [4.922, 7.211, 20.872], [4.349, 8.083, 13.113], [7.717, 3.788, 20.043], [4.979, 5.36, 18.7], [2.398, 7.433, 20.285], [1.09, 8.951, 22.669], [10.13, 2.204, 18.637], [1.088, 5.454, 22.675], [0.406, 8.69, 16.302], [2.565, 2.612, 19.05], [2.562, 1.954, 24.054], [8.049, 2.119, 13.428], [9.104, 3.702, 24.43], [9.064, 1.959, 22.466], [7.92, 0.536, 19.83], [10.263, 0.233, 20.859], [3.817, 1.96, 22.47], [6.932, 10.179, 17.076], [10.475, 3.703, 22.959], [3.856, 1.762, 20.332], [2.987, 1.877, 14.944], [0.945, 3.666, 18.596], [9.226, 1.874, 20.294], [6.34, 8.952, 22.666], [6.046, 5.438, 14.489], [10.351, 3.776, 20.806], [3.816, 8.951, 22.473], [3.853, 3.703, 24.428], [9.062, 5.452, 22.473], [2.561, 5.452, 24.058], [3.683, 8.962, 20.372], [4.63, 9.081, 18.617], [9.162, 9.063, 20.21], [2.561, 8.952, 24.057], [0.993, 7.058, 18.855], [9.104, 0.206, 24.42], [9.102, 7.203, 24.432], [7.81, 8.952, 24.054], [6.975, 3.927, 17.203], [10.478, 0.204, 22.953], [6.662, 3.702, 24.479], [3.812, 5.452, 22.472], [7.812, 1.954, 24.05], [3.852, 7.202, 24.427], [5.228, 0.204, 22.955], [6.665, 0.205, 24.48], [1.412, 3.702, 24.486], [3.813, 5.638, 20.295], [7.81, 5.452, 24.057], [7.384, 8.532, 19.63], [6.066, 3.667, 18.829], [1.415, 0.204, 24.48], [1.412, 7.205, 24.489], [6.662, 7.204, 24.482], [5.253, 1.756, 18.797], [5.145, 0.099, 20.84], [2.697, 0.147, 19.995], [5.224, 3.703, 22.954], [9.064, 8.949, 22.471], [4.738, 3.725, 20.767], [10.037, 7.146, 20.745], [1.09, 1.955, 22.666], [5.225, 7.201, 22.956], [2.084, 8.325, 17.645], [6.363, 10.104, 18.96], [10.136, 8.574, 18.562], [2.123, 5.283, 19.161], [8.911, 8.588, 16.023], [2.996, 0.488, 17.252], [6.196, 2.271, 14.028], [0.768, 1.559, 14.651], [6.799, 6.044, 12.299], [0.944, 5.096, 14.348], [7.026, 9.308, 14.474], [9.095, 0.885, 14.535], [4.248, 7.329, 16.602], [4.273, 3.843, 14.038], [3.067, 5.29, 15.771], [0.735, 6.45, 16.653], [9.33, 9.423, 13.561], [4.856, 10.402, 13.818], [8.848, 5.499, 13.751], [7.983, 5.693, 16.032], [2.64, 6.252, 12.233], [0.893, 0.126, 16.253], [10.006, 5.39, 18.686], [1.014, 3.806, 16.619]]}, "run_times": ["melt and quench of 2 cells with the learned potential PET-MAD, 64 runs (164 atoms): 3,224 to 7,169 s each on 4 vCPUs (AMD EPYC, Intel Xeon).", "r²SCAN relaxation, 128 runs (164 atoms): 343 to 2,541 s each on 16 vCPUs (AMD EPYC, Intel Xeon).", "HSE06 single point, 4 runs (164 atoms): 760 to 2,092 s each on 16 vCPUs (AMD EPYC, Intel Xeon)."]}